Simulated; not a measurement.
{"formula": "GaSb", "crystal": "GaSb", "space_group": "F-43m", "property": "how much a point defect lowers the lattice thermal conductivity", "of": {"defect": "H between the atoms", "charge": 1, "unpaired_electrons": 0, "masses_amu": {"H": 1.0}, "1e20_per_cm3_as_percent_of_the_atoms": 0.29}, "series": ["Defects between the atoms in GaSb, at a charge of +1, as scatterers of heat", "H between the atoms in GaSb, at each charge, as a scatterer of heat", "H between the atoms in different crystals, at a charge of +1, as a scatterer of heat"], "method": {"programs": "VASP 6.6.1 for the forces, phono3py 4.13 for three-phonon scattering and the Boltzmann equation, FourPhonon 1.3 for four-phonon scattering, and our own scripts for the sum over the three lowest branches, isotope scattering (by Tamura's formula), relaxations, force constants and T-matrix", "steps": ["The defect's spin and starting structure were taken from a separate search of ours in VASP, among several structures. By that search's energies in r²SCAN+rVV10, set against HSE06's band edges, this is its stable charge for Fermi levels from 0 to 0.42 eV above the valence-band top, in a gap of 0.88 eV.", "It was relaxed in r²SCAN in supercells of 64 and 216 sites, and from r²SCAN's structure in HSE06 and in PBEsol in 64, each at that method's own lattice constants, in a uniform background charge. Since one k-point can distort a defect in the small supercell, r²SCAN relaxed it there with 4 symmetric ones, and the force that one alone then leaves was taken out of the other two methods' relaxations. Its distances and stretching constants are given for the large supercell in r²SCAN, and for the small one in the other two.", "In each of those, force constants were calculated for the guest and its first neighbours, and for any far-moved or spin-bearing atoms and their neighbours, by moves of ±0.02 Å, with symmetry used for equivalent atoms. In r²SCAN's small supercell that was done for the nearest 17 atoms, out to about the second neighbours, and every method takes the outer ones' part from there. HSE06 and PBEsol take the change from the small supercell to the large one from r²SCAN. Further out, to about 12 Å, the change in the force constants comes from the defect's strain and the pure crystal's third-order constants.", "Each phonon's rate of scattering is the T-matrix's, which holds to all orders for one defect in an endless crystal (after Mingo and others, 2010). It's averaged over the defect's orientations, multiplied by the concentration, and added to the phonon's other rates. A rate that is given for a frequency is a weighted mean over the phonons within about 12% of it, each scaled to it as the fourth power (or within about 20% and as the square, for the pure crystal's). So near a sharp resonance it can be far from the rate at that very frequency. Mass and bonds interfere, so their separate parts don't add up to the whole. A resonance here is a frequency at which one scattering channel's phase shift rises through an odd multiple of π/2, where that channel scatters as strongly as it can. It may be sharp or very broad, and is counted only if the shift goes on by at least 0.1π before it falls back. The shifts are found with the crystal's spectrum smoothed over about 0.2% of its highest frequency, so a resonance that needs a sharper feature of that spectrum, such as a flat band's edge, isn't counted. In 200 tests on coarser grids of frequencies and wavevectors, 96% gave the same result within 3%. In the others the lowest resonance moved by up to 60%, or was found on only one grid.", "The pure crystal was relaxed in each method, at 0 K and with no thermal expansion. HSE06's was relaxed in r²SCAN with the hybrid's change in the forces and stress added, as found in a supercell of 64 atoms.", "Its harmonic force constants come from moving each atom by ±0.02 Å, in r²SCAN in a supercell of 216 atoms. HSE06's and PBEsol's are those, plus the method's own difference from r²SCAN in 64 atoms. Each supercell has one k-point, away from Γ, and a cutoff of 420 eV. The host's Ga has its d shell in the PAW core. The dipoles' long-range part has VASP's Born charges in PBEsol, and the electronic permittivity in r²SCAN from our DFT code. It's multiplied by 1.07 in HSE06 and 0.92 in PBEsol, as fitted to their distant force constants.", "Its third- and fourth-order constants were fitted to the forces in small, randomly shaken supercells, in r²SCAN and in PBEsol. HSE06 has no fit of its own. It takes r²SCAN's, with the third order multiplied by 1.07, the ratio of the two methods' cubic forces in one shaken supercell.", "The conductivity is the lattice's alone, with three-phonon, four-phonon and natural isotope scattering, and is a mean over directions unless one is named. Relaxation times were summed over a mesh of 29,791 wavevectors, except in the three lowest branches, which our own script summed over 6,000 distinct ones that crowd towards Γ. There the three- and four-phonon rates are interpolated, with the three-phonon ones near Γ calculated on meshes two and four times as fine. For longer waves than were calculated, both are taken to fall as the square of the frequency. What the full solution of the Boltzmann equation adds to the relaxation times' result was taken from a mesh of 9,261 wavevectors, and the tunnelling between branches was added."], "known_error": "This method missed our pass mark against measurements at 300 K. For 11 impurities that give few free carriers, r²SCAN's added thermal resistivity is typically off by a factor of 1.6, either way, where the mark was 1.5. The worst three are off by 2.5 to 3, and the conductivity itself typically by 22%. Of 21 pairs of their samples that differ clearly, 15 are in the right order. A twelfth impurity gave no result. No interstitial is in that check. It's much worse for dopants that give free carriers. For five in Si, 3C-SiC and GaN, the measured added resistivity is typically four times r²SCAN's, and can be far more, probably because the carriers' own scattering is left out. So these values aren't those of a crystal with that many free carriers. The change in the force constants is cut off beyond the nearest atoms, in every method alike. Against r²SCAN's own forces for a frozen sound wave, on ten dopants, that put the bonds' part of the scattering off by about 10% in the middle of the acoustic band, and by a typical factor of 1.5 (2.7 at worst) at the lowest frequencies tested, either way. Against published calculations of 12 defects, r²SCAN's added resistivity is within 40% for nine. For three shallow dopants it's about two to four times smaller than theirs, which we haven't explained."}, "results": {"r²SCAN": {"mean_conductivity_at_300_K_without_free_carriers_W_per_m_K": {"pure": 36.0, "1e17 per cm³": 35.9, "1e18 per cm³": 35.7, "1e19 per cm³": 34.0, "1e20 per cm³": 25.9, "1e21 per cm³": 12.8}, "defects_per_cm3_that_lower_it_by": {"a tenth": 2.1e+19, "half": 3.8e+20}, "with_1e20_defects_per_cm3": {"fall_at_300_K_percent": 28, "added_thermal_resistivity_at_300_K_m_K_per_kW": 11, "conductivity_at_300_K_with_part_of_the_scattering_W_per_m_K": {"the change of the bonds alone, as if the guest had no mass": 26.0}, "other_conductivities_W_per_m_K": {"at 200 K": {"pure": 58.8, "with_defects": 37.4}, "at 400 K": {"pure": 25.2, "with_defects": 19.6}, "at 600 K": {"pure": 15.2, "with_defects": 12.9}, "with boundaries that limit free paths to 20 nm, at 300 K": {"pure": 4.6, "with_defects": 4.0}, "with boundaries that limit free paths to 100 nm, at 300 K": {"pure": 11.0, "with_defects": 8.56}, "with boundaries that limit free paths to 1000 nm, at 300 K": {"pure": 23.4, "with_defects": 16.9}}, "below_which_half_of_the_heat_is_carried_by_relaxation_times_at_300_K": {"frequency_THz": {"pure": 1.2}, "free_path_nm": {"pure": 530}}, "mean_scattering_rates_of_phonons_at_300_K_per_ns": {"0.5 THz": {"by_the_defects": 0.031, "by_their_bonds_alone": 0.031, "in_the_pure_crystal": 1.8}, "1 THz": {"by_the_defects": 0.87, "by_their_bonds_alone": 0.86, "in_the_pure_crystal": 2.5}, "1.5 THz": {"by_the_defects": 38, "by_their_bonds_alone": 37, "in_the_pure_crystal": 15}, "2 THz": {"by_the_defects": 21, "by_their_bonds_alone": 21, "in_the_pure_crystal": 44}, "3 THz": {"by_the_defects": 2.2, "by_their_bonds_alone": 2.2, "in_the_pure_crystal": 50}}}, "lowest_resonance": "none up to 3.3 THz, below which over 90% of the pure crystal's heat is carried", "the_guest's_neighbours": [{"to": "1 Sb", "distance_Å": 1.77, "stretching_constant_eV_per_Å2": 8.1}, {"to": "1 Ga", "distance_Å": 1.8, "stretching_constant_eV_per_Å2": 1.7}, {"to": "3 Sb", "distance_Å": 3.42, "stretching_constant_eV_per_Å2": 0.4}, {"to": "3 Ga", "distance_Å": 3.48, "stretching_constant_eV_per_Å2": 0.2}], "principal_stiffnesses_against_moving_that_atom_alone_eV_per_Å2": {"H": [0.4, 0.4, 11.7]}}, "PBEsol": {"no_result": "By the symmetry of its structure in PBEsol, some of the guest's principal stiffnesses should be equal, but they came out 11% apart. So the force constants that PBEsol takes from r²SCAN don't fit that structure, and no values are given."}}, "structure": {"host": {"cell_in_Å": {"r²SCAN": {"a": 6.136}, "PBEsol": {"a": 6.127}}, "sites_in_r²SCAN": [["Ga", "4a", 0.0, 0.0, 0.0], ["Sb", "4c", 0.25, 0.25, 0.25]], "starting_structure": "a calculated one from the Materials Project"}, "the_guest's_place_in_r²SCAN_as_fractions_of_the_cell": [0.123, 0.877, 0.877], "nearby_atoms_in_r²SCAN_in_Å_from_the_guest_with_x_along_a_and_y_in_the_plane_of_a_and_b": [["H", 0.0, 0.0, 0.0], ["Sb", 1.02, -1.02, -1.02], ["Ga", -1.04, 1.04, 1.04], ["Sb", 0.81, 2.35, 2.35], ["Sb", -2.35, -0.81, 2.35], ["Sb", -2.35, 2.35, -0.81], ["Ga", 2.39, -2.39, 0.81], ["Ga", -0.81, -2.39, -2.4], ["Ga", 2.39, 0.81, -2.4], ["Ga", 2.31, 3.85, 0.74], ["Ga", -3.85, -2.31, 0.74], ["Ga", -3.85, 0.74, -2.31], ["Ga", -0.74, 3.85, -2.31], ["Ga", 2.31, 0.74, 3.85], ["Ga", -0.74, -2.31, 3.85], ["Sb", 3.86, -0.77, 2.3], ["Sb", 0.77, -3.86, 2.3], ["Sb", 3.86, 2.3, -0.77], ["Sb", -2.3, -3.86, -0.77], ["Sb", -2.3, -0.77, -3.86], ["Sb", 0.77, 2.3, -3.86]]}, "notes": {"on all the methods": ["These values are for this defect alone, spread at random, with no clusters or precipitates. The higher concentrations may be far more than the crystal can dissolve.", "A charged defect comes with free carriers or with other defects that balance its charge, and their own scattering is left out, as is any heat that carriers conduct. For a shallow dopant, the free carriers can scatter more than the dopant does.", "The charge's pull on the ions is included only within the supercell. In 16 tests in r²SCAN, carrying it on to 11 Å by Coulomb's law typically raised the added resistivity by about 10% (from −4 to +21%), so it's probably a little low here, unless other charges screen that pull. The rates at the lowest frequencies typically rose by half, and at most nearly threefold, while some others fell. In 56 more tests it moved the lowest resonance by over 10% in about a tenth, and at most by a factor of two.", "In r²SCAN the defect has less symmetry in the small supercell than in the large one. So where HSE06 and PBEsol split neighbours or stiffnesses that are alike in r²SCAN, that's probably their small supercell's doing.", "Spin–orbit coupling is left out.", "In r²SCAN, the added resistivity at 1e20 per cm³ changes by 1.2% without the finest mesh of wavevectors, by relaxation times, and by 5.7% if the second neighbours' own force constants come from the strain alone.", "The pure crystal's band gap closes, or nearly so, at Γ in PBEsol. The supercells' k-points avoid Γ, and have a gap.", "The pure crystal's own force constants and scattering rates were calculated once beforehand, in 258 core-hours, which the runs below leave out.", "VASP prints its BRMIX warning once in a charged cell's first, rough run, since that starts from neutral atoms' density. That one is harmless."], "on r²SCAN": ["The guest is held so loosely that it would move by 0.31 Å (root mean square) along its softest direction at 300 K, against 0.10 Å in the pure crystal. Harmonic force constants describe that poorly, so these values are rough.", "Left free, it lost some of the symmetry of r²SCAN's structure in the small supercell, but gained under 1 meV by that. The single k-point lacks that symmetry too and is the likely cause, so it was relaxed again with the symmetry held, and that is the structure used."], "on HSE06": ["The guest is held so loosely that it would move by 0.33 Å (root mean square) along its softest direction at 300 K, against 0.10 Å in the pure crystal. Harmonic force constants describe that poorly, so these values are rough.", "Left free, it lost some of the symmetry of r²SCAN's structure in the small supercell, but gained only 2 meV by that. The single k-point lacks that symmetry too and is the likely cause, so it was relaxed again with the symmetry held, and that is the structure used."]}, "run_times": ["r²SCAN relaxation in VASP, 3 runs (65 to 217 atoms): 668 to 1,101 s each on 32 vCPUs (Intel Xeon).", "r²SCAN relaxation in VASP (65 atoms): 97 s on 16 vCPUs (AMD EPYC).", "r²SCAN force constants in VASP, 2 runs (65 atoms): 315 to 2,128 s each on 16 vCPUs (AMD EPYC, Intel Xeon).", "the change in the force constants, and the supercell's stability, 4 runs: 1 to 2 s each on 4 vCPUs (AMD EPYC, Intel Xeon).", "r²SCAN force constants in VASP, 5 runs (217 atoms): 1,285 to 1,826 s each on 32 vCPUs (AMD EPYC, Intel Xeon).", "the T-matrix, and the Boltzmann equation in phono3py, 3 runs: 249 to 393 s each on 16 vCPUs (AMD EPYC, Intel Xeon).", "the scattering's phase shifts, for any resonances, 3 runs: 74 to 88 s each on 16 vCPUs (AMD EPYC).", "HSE06 relaxation in VASP, 2 runs (65 atoms): 526 to 1,356 s each on 16 vCPUs (AMD EPYC, Intel Xeon).", "HSE06 force constants in VASP, 2 runs (65 atoms): 1,207 to 1,687 s each on 16 vCPUs (Intel Xeon).", "PBEsol relaxation in VASP, 2 runs (65 atoms): 99 to 710 s each on 16 vCPUs (AMD EPYC, Intel Xeon).", "PBEsol force constants in VASP (65 atoms): 432 s on 16 vCPUs (Intel Xeon)."]}